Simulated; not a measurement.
{"formula": "InN", "space_group": "F-43m", "property": "lattice thermal conductivity", "of": {"temperature_K": 300}, "method": {"name": "the phonons' Boltzmann equation with three-phonon, four-phonon and isotope scattering but none by electrons, and wave-like tunnelling between branches, on forces from r²SCAN", "program": "The DFT code, phono3py 4.13 and FourPhonon 1.3, with our own scripts for the force constants", "known_error": "In our test of r²SCAN near 300 K on 44 crystals that are bonded in three dimensions, it lay typically 13% above single crystals' measured values and 50% above polycrystals', and one in ten was off by a factor of 2. None of those was a metal or a magnet, or held hydrogen."}, "notes": ["The conductivity is a mean over directions, for the perfect lattice as it is at 0 K, whether or not that survives to this temperature.", "The force constants were fitted to the forces in 76 randomly displaced supercells, without the long-range forces of Born charges, which need a gap.", "In r²SCAN the crystal has no gap, or one of under 0.1 eV. Heat that electrons carry, which is most of a good metal's, is left out, and so is their scattering of phonons. In our test, InAs, InSb and black phosphorus, whose calculated gaps are under 0.1 eV, came within 13% of their measured conductivities. Cu, TiC and θ-TaN came within 15% of the lattice's part in published calculations that have that scattering, but W was 4 times as high. Al was about 2 to 3.5 times as high as published even without it. TiN, HfN, TaC and NbC, which were checked for their high values, were 4 to 9 times as high as published lattice parts.", "The strongest bonds set the cubic forces' share, which says little of a loosely held atom.", "The carriers' medians are weighted by the heat that each mode carries, and that of the free path needn't be the product of the other two. These medians follow whichever modes still carry the heat, so more scattering can raise them.", "Branches are counted from the lowest at each wavevector.", "The phonons' mesh has 9,261 wavevectors, and a listed mode's share of the heat is that of all its equivalent wavevectors together. The modes nearest Γ also stand for the longer waves that the mesh misses, so their shares, and those of the lowest frequencies, depend on the mesh.", "Tunnelling between branches is in the conductivity, and is left out of the shares of the heat and of the medians. Tunnelling isn't calculated again for any figure in grains, with one isotope or without four-phonon scattering.", "The grains' walls are taken to scatter every phonon.", "The heat capacity and the diffusivity too are the vibrations' alone.", "The supercells' electrons are smeared by 0.2 eV, which weakens any anomaly that comes from the Fermi surface.", "Wavevectors q are in the reciprocal axes of the conventional cell."], "caution": "The crystal's structure or ground state is in some doubt; see the notes after the results.", "structure": {"cell": {"a": 4.999}, "sites": [["In", "4a", 0, 0, 0], ["N", "4c", 0.25, 0.25, 0.25]], "relaxed_in": "r²SCAN", "starting_structure": "a calculated one from the Open Quantum Materials Database"}, "values": {"conductivity_W_per_m_K": 120, "isotopically_pure_conductivity_W_per_m_K": 120, "conductivity_in_100_nm_grains_W_per_m_K": 39, "lattice_thermal_diffusivity_mm2_per_s": 58, "isochoric_heat_capacity_MJ_per_m3_K": 2.07, "heat_carriers": {"median_free_path_nm": 240, "median_speed_km_per_s": 3.1, "median_lifetime_ps": 61, "percent_of_heat_capacity_that_carries_half_the_heat": 3.9}, "frequency_below_which_heat_is_carried_cm-1": {"50%": 94, "90%": 162}, "percent_of_heat_by_frequency_cm-1": {"0 to 40": 16, "40 to 60": 13, "60 to 80": 13, "80 to 100": 11, "100 to 120": 11, "120 to 140": 14, "140 to 160": 11, "160 to 180": 4, "180 to 200": 3, "over 200": 4}, "percent_of_heat_by_branch": {"1": 21, "2": 37, "3": 40, "4": 1, "5": 1, "6": 0}, "modes_that_carry_the_most_heat": [{"branch": 3, "at": "q = (1/21, 1/21, 1/21)", "equivalent_wavevectors": 8, "frequency_cm-1": 34, "speed_km_per_s": 6.0, "lifetime_ps": 720, "percent_of_heat": 4.6}, {"branch": 3, "at": "q = (1/7, 1/21, 1/21)", "equivalent_wavevectors": 24, "frequency_cm-1": 59, "speed_km_per_s": 5.6, "lifetime_ps": 240, "percent_of_heat": 2.7}, {"branch": 3, "at": "q = (2/21, 2/21, 0)", "equivalent_wavevectors": 12, "frequency_cm-1": 52, "speed_km_per_s": 5.5, "lifetime_ps": 380, "percent_of_heat": 2.4}, {"branch": 3, "at": "q = (2/21, 0, 0)", "equivalent_wavevectors": 6, "frequency_cm-1": 32, "speed_km_per_s": 5.0, "lifetime_ps": 540, "percent_of_heat": 1.7}, {"branch": 2, "at": "q = (2/21, 0, 0)", "equivalent_wavevectors": 6, "frequency_cm-1": 22, "speed_km_per_s": 3.4, "lifetime_ps": 1100, "percent_of_heat": 1.5}, {"branch": 1, "at": "q = (2/21, 0, 0)", "equivalent_wavevectors": 6, "frequency_cm-1": 22, "speed_km_per_s": 3.4, "lifetime_ps": 1100, "percent_of_heat": 1.5}, {"branch": 2, "at": "q = (1/7, 1/21, 1/21)", "equivalent_wavevectors": 24, "frequency_cm-1": 34, "speed_km_per_s": 3.1, "lifetime_ps": 370, "percent_of_heat": 1.4}, {"branch": 3, "at": "q = (2/7, 4/21, 2/21)", "equivalent_wavevectors": 48, "frequency_cm-1": 129, "speed_km_per_s": 4.7, "lifetime_ps": 87, "percent_of_heat": 1.3}], "heat_capacity_weighted_anharmonic_linewidth_percent_of_frequency": 0.21, "cubic_forces_at_classical_thermal_displacements_percent_of_harmonic": 17, "four_phonon_percent_of_heat_carrying_phonons_scattering": 9, "tunnelling_percent_of_conductivity": 1}, "measured": ["Measured on InN (P63mc): thermal conductivity 1.2 W/(cm K), or 120 W/(m K).", "Measured on InN (P63mc): thermal conductivity 120 W/(m K) (295 K)."], "ground_state": {"method": "r²SCAN", "program": "dft", "energy_above_hull_meV_per_atom": 13, "magnetic_order": "none"}, "notes_on_the_results": {"notes": ["The conductivity would be 14% higher without four-phonon scattering, and 9% lower in the relaxation-time approximation.", "Our own correction for the longest sound waves, which phono3py's mesh samples poorly, gives 6% of the conductivity.", "A separate calculation of its harmonic spectrum, by frozen waves, found no imaginary mode at its own wavevectors.", "The remaining notes are on the crystal's structure and ground state.", "The crystal lies 13 meV per atom above another structure of this formula, a measured one (COD 1010169) in space group P6_3mc.", "The ground state's bands, in r²SCAN, touch or overlap only slightly, and that functional can close a real gap."]}, "run_times": {"this_property": ["Drawing of randomly displaced supercells: 1 s on 4 vCPUs (AMD EPYC).", "r²SCAN single point, 74 runs: from 5 s (18 atoms, 63 k-points) to 32 s (30 atoms, 120 k-points) on 16 vCPUs, summing to 14 min.", "r²SCAN single point, 6 runs: from 15 s (18 atoms, 48 k-points) to 20 s (18 atoms, 60 k-points) on 4 vCPUs (AMD EPYC), summing to 1.7 min.", "phono3py and FourPhonon, phonon Boltzmann transport with three-phonon scattering and randomly sampled four-phonon processes, after a fit of force constants to given forces (2 atoms, 9,261 three-phonon q-points): 84 s on 16 vCPUs (AMD EPYC).", "Together these used 4.2 vCPU-hours."]}}